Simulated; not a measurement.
{"formula": "YAgAu2Zn2", "space_group": "P-3m1", "property": "relaxed structure and formation energy", "method": {"name": "r²SCAN", "program": "our DFT code", "known_error": "On alloys and other crystals with few anions or none in our tests, it missed measured formation enthalpies by 0.05 eV per atom and volumes by 1.5% on average. Its competing phases and elements may have used any of our builds. Put on one zero, their energies agreed within 0.13 meV per atom in nine of ten, but about one magnetic run in fifty ended in another state."}, "notes": ["A learned potential took the relaxation's first steps, and DFT finished it. No distortion of lower symmetry was looked for, except any that an order of spins or orbitals brings, so the crystal may be unstable against one.", "The values with spin–orbit coupling rest on a further run, with no atom moved. All the others leave it out. In our tests on six compounds, our DFT code and VASP differed by 0.01 eV per atom on average in the coupling's effect on the formation energy.", "The hull is built from a list of measured and predicted phases of these elements, in the same method. Most of those were relaxed by a learned potential and then loosely by DFT, which in a few left the potential's cell as it was.", "In our tests the cohesive energies of 22 transition metals missed by 0.4 eV per atom on average, and a compound carries its elements' errors in proportion.", "The states at the Fermi level are averaged over about 0.1 eV.", "The formation energy is relative to hcp Y (ferromagnetic in r²SCAN, unlike the real metal; the moments lower that metal by about 40 meV per Y atom), fcc Ag, fcc Au and hcp Zn.", "Our list of phases has no other structure of this formula, so none was compared."], "structure": {"cell": {"a": 4.468, "c": 6.442}, "sites": [["Y", "1a", 0, 0, 0], ["Ag", "1b", 0, 0, 0.5], ["Au", "2d", "1/3", "2/3", 0.2611], ["Zn", "2d", "1/3", "2/3", 0.6895]], "relaxed_in": "r²SCAN", "before_relaxation": {"source": "a calculated one from the Alexandria database", "space_group": "P-3m1", "cell": {"a": 4.553, "c": 6.369}, "sites": [["Y", "1a", 0, 0, 0], ["Ag", "1b", 0, 0, 0.5], ["Au", "2d", "1/3", "2/3", 0.2556], ["Zn", "2d", "1/3", "2/3", 0.697]]}}, "values": {"formation_energy_eV_per_atom": -0.511, "energy_above_hull_meV_per_atom": 1, "cohesive_energy_eV_per_atom": 3.31, "band_gap_eV": 0.0, "states_at_fermi_level_per_eV_per_atom": 0.37, "unenhanced_sommerfeld_coefficient_mJ_per_K2_per_mol_of_atoms": 0.87, "density_g_per_cm3": 10.76, "volume_Å3_per_atom": 18.56, "magnetic_order": "none", "formation_energy_with_spin_orbit_eV_per_atom": -0.526, "band_gap_with_spin_orbit_eV": 0.0, "states_at_fermi_level_with_spin_orbit_per_eV_per_atom": 0.37, "dimensions_of_bonding": 3, "is_polar": false, "nearest_neighbours_Å": {"Au–Zn": 2.6, "Ag–Zn": 2.85, "Y–Au": 3.08}, "neighbours": {"Y": "6 Au at 3.08 Å, 2 Ag at 3.22 Å and 6 Zn at 3.26 Å", "Ag": "6 Zn at 2.85 Å, 6 Au at 3.00 Å and 2 Y at 3.22 Å", "Au": "4 Zn (3 at 2.60 and 1 at 2.76 Å), 3 Ag at 3.00 Å and 3 Y at 3.08 Å", "Zn": "4 Au (3 at 2.60 and 1 at 2.76 Å), 3 Ag at 2.85 Å and 3 Y at 3.26 Å"}, "shortest_distances_of_other_pairs_Å": {"Zn–Zn": 3.55}, "lowest_mixture_of_other_formulas": [{"formula": "YAu2Zn3", "space_group": "P6/mmm", "share_of_atoms": 0.667, "formation_energy_eV_per_atom": -0.538, "structure_is_from": "OQMD"}, {"formula": "YAu2", "space_group": "I4/mmm", "share_of_atoms": 0.167, "formation_energy_eV_per_atom": -0.919, "structure_is_from": "the Materials Project"}, {"formula": "Ag", "share_of_atoms": 0.167}], "energy_above_that_mixture_meV_per_atom": 1}, "notes_on_the_results": {"notes": ["No lower state came from starting with parallel or opposed spins."]}, "run_times": {"relaxation_and_ground_state": ["The learned potential PET-MAD, first guess at the structure, which DFT may not use (6 atoms): 18 s on 4 vCPUs (AMD EPYC).", "Our DFT code, r²SCAN single point, 8 runs: from 5 s (6 atoms, 8×8×8 k-mesh, light settings) to 19 s (12 atoms, 192 k-points, spin-polarised, light settings) on 4 vCPUs (AMD EPYC), summing to 79 s.", "Our DFT code, r²SCAN single point, 2 runs (12 atoms, spin-polarised, light settings): 13 s (192 k-points) and 16 s (256 k-points) on 16 vCPUs (AMD EPYC).", "Our DFT code, r²SCAN relaxation (6 atoms, 450 k-points, 5 steps): 17 s on 4 vCPUs (AMD EPYC).", "Our DFT code, r²SCAN single point with band energies (6 atoms, 450 k-points, bands at 254 k-points): 23 s on 4 vCPUs (AMD EPYC).", "Our DFT code, r²SCAN single point with density of states (6 atoms, 240 k-points, 1,920-point k-mesh for the density of states): 13 s on 4 vCPUs (AMD EPYC).", "Our DFT code, r²SCAN+SOC single point with density of states (6 atoms, 240 k-points, 1,920-point k-mesh for the density of states): 14 s on 16 vCPUs (AMD EPYC).", "Together these used 21 vCPU-minutes."]}}